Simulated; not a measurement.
{"formula": "La2BrCl5", "space_group": "Pm", "property": "relaxed structure and formation energy", "method": {"name": "r²SCAN+rVV10", "program": "dft"}, "notes": ["A learned potential took the relaxation's first steps, and DFT finished it. No distortion of lower symmetry was looked for, except any that an order of spins or orbitals brings, so the crystal may be unstable against one.", "The hull is built from a list of measured and predicted phases of these elements, in the same method. Most of those were relaxed by a learned potential and then loosely by DFT, which in a few left the potential's cell as it was.", "A label such as La1 counts that element's sites, in the structure's order.", "The formation energy is relative to double hcp La, solid Br₂ and Cl₂ molecules.", "Our list of phases has no other structure of this formula, so none was compared.", "The gap of a halide in r²SCAN+rVV10 is typically 25 to 35% too narrow, by our tests."], "values": {"formation_energy_eV_per_atom": -2.773, "energy_above_hull_meV_per_atom": 4, "cohesive_energy_eV_per_atom": 4.84, "band_gap_eV": 4.18, "gap_is_direct": false, "least_direct_gap_eV": 4.2, "density_g_per_cm3": 4.1, "volume_Å3_per_atom": 27.06, "magnetic_order": "none", "dimensions_of_bonding": 3, "is_polar": true, "nearest_neighbours_Å": {"La–Cl": 2.92, "La–Br": 3.08}, "neighbours": {"La1": "8 Cl at 2.93 to 3.00 Å and 1 Br at 3.10 Å [LaCl₈Br tricapped trigonal prism]", "La2": "7 Cl at 2.92 to 3.01 Å and 2 Br at 3.08 Å [LaCl₇Br₂ tricapped trigonal prism]", "Br": "3 La (2 at 3.08 and 1 at 3.10 Å)", "Cl1, Cl2, Cl3 and Cl4": "3 La at 2.92 to 3.00 Å", "Cl5": "3 La (2 at 2.97 and 1 at 3.01 Å)"}, "lowest_mixture_of_other_formulas": [{"formula": "LaCl3", "space_group": "P6_3/m", "share_of_atoms": 0.5, "formation_energy_eV_per_atom": -2.871, "structure_is_from": "the Materials Project"}, {"formula": "LaBrCl2", "space_group": "P2_1/m", "share_of_atoms": 0.5, "formation_energy_eV_per_atom": -2.683, "structure_is_from": "OQMD"}], "energy_above_that_mixture_meV_per_atom": 4}, "structure": {"cell": {"a": 7.415, "b": 4.389, "c": 7.565, "beta": 118.48}, "sites": [["La", "1a", 0, 0, 0], ["La", "1b", 0.3357, 0.5, 0.6666], ["Br", "1a", 0.3943, 0, 0.4123], ["Cl", "1a", 0.0578, 0, 0.6336], ["Cl", "1a", 0.5786, 0, 0.9424], ["Cl", "1b", 0.2752, 0.5, 0.0204], ["Cl", "1b", 0.7634, 0.5, 0.7332], ["Cl", "1b", 0.9733, 0.5, 0.2505]], "relaxed_in": "r²SCAN+rVV10", "before_relaxation": {"source": "a calculated one from the Open Quantum Materials Database", "space_group": "Pm", "cell": {"a": 7.509, "b": 4.382, "c": 7.617, "beta": 119.03}, "sites": [["La", "1a", 0, 0, 0], ["La", "1b", 0.3364, 0.5, 0.6718], ["Br", "1a", 0.3902, 0, 0.4173], ["Cl", "1a", 0.0606, 0, 0.6374], ["Cl", "1a", 0.5814, 0, 0.9448], ["Cl", "1b", 0.2742, 0.5, 0.0224], ["Cl", "1b", 0.7617, 0.5, 0.7341], ["Cl", "1b", 0.9764, 0.5, 0.2494]]}}, "notes_on_the_results": {"notes": ["Through its 1 Br and 8 Cl, La1 shares faces with 2 La, and edges with 6 La. Through its 2 Br and 7 Cl, La2 shares faces with 2 La, and edges with 6 La.", "The relaxed crystal is itself among the listed phases, one from OQMD.", "No moments survive from a start with parallel spins.", "The band gap is indirect, from Γ to the zone-boundary point k = (0, 0.5, 0). The least direct gap lies at Γ. Here k is in the reciprocal axes of the conventional cell."], "on_the_method": {"known_error": "On compounds with a large volume per atom in our tests, it missed measured formation enthalpies by 0.06 eV per atom and volumes by 1.7% on average. Its competing phases and elements may have used any of our builds. Put on one zero, their energies agreed within 0.13 meV per atom in nine of ten, but about one magnetic run in fifty ended in another state."}}, "run_times": {"relaxation_and_ground_state": ["The learned potential PET-MAD, first guess at the structure, which DFT may not use (8 atoms): 12 s on 4 vCPUs (AMD EPYC).", "r²SCAN+rVV10 single point, 2 runs (8 atoms): 13 s (180 k-points) and 19 s (45 k-points, spin-polarised) on 4 vCPUs (Intel Xeon).", "r²SCAN+rVV10 relaxation (8 atoms, 45 k-points, 5 steps): 9 s on 4 vCPUs (AMD EPYC).", "r²SCAN+rVV10 single point with band energies (8 atoms, 48 k-points, bands at 100 k-points): 14 s on 16 vCPUs (Intel Xeon).", "r²SCAN+rVV10 single point with band energies (8 atoms, 48 k-points, bands at 23 k-points): 12 s on 4 vCPUs (Intel Xeon).", "Together these used 8.1 vCPU-minutes."]}}